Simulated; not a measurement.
{"formula": "Bi6Ti3TeO18", "space_group": "P1", "property": "point defect", "of": {"defect": "Al on Ti's site", "site": ["Ti", "1a", 0.1909, 0.0474, 0.4177]}, "method": {"name": "HSE06 supercell at one k-point, with the atoms held where r²SCAN left them after a search in PBEsol, and corrected for its size", "program": "VASP 6.6.1, with our DFT code for the band gap and the permittivities, and pydefect 0.10.1 for the correction"}, "notes": ["This Al has no valence electron left to give once the defect's charge is −1, so at +1 the further holes are on the host's atoms. Only the nearest neighbours are listed, so longer bonds may be left out.", "In such a compound of Bi and Ti, HSE06's gap may be too wide as well as too narrow, and the levels' depths err with it."], "caution": "Some of these results are doubtful; see the notes after them.", "structure": {"cell": {"a": 5.355, "b": 5.39, "c": 13.001, "alpha": 90.06, "beta": 101.88, "gamma": 90.17}, "sites": [["Bi", "1a", 0, 0, 0], ["Bi", "1a", 0.069, 0.4882, 0.2043], ["Bi", "1a", 0.2771, 0.4822, 0.6084], ["Bi", "1a", 0.4698, 0.5054, 0.0008], ["Bi", "1a", 0.6044, -0.0001, 0.2019], ["Bi", "1a", 0.7654, 0.0079, 0.6141], ["Ti", "1a", 0.1909, 0.0474, 0.4177], ["Ti", "1a", 0.3586, 0.0377, 0.7761], ["Ti", "1a", 0.8703, 0.5439, 0.7802], ["Te", "1a", 0.6909, 0.5577, 0.4242], ["O", "1a", 0.0495, 0.0741, 0.2794], ["O", "1a", 0.0679, 0.281, 0.7287], ["O", "1a", 0.1135, 0.7778, 0.7322], ["O", "1a", 0.2752, 0.2644, 0.098], ["O", "1a", 0.287, 0.7645, 0.0971], ["O", "1a", 0.3372, 0.0809, 0.5824], ["O", "1a", 0.3895, 0.3635, 0.4119], ["O", "1a", 0.3886, 0.0427, 0.9122], ["O", "1a", 0.4837, 0.8557, 0.4077], ["O", "1a", 0.5686, 0.3401, 0.7514], ["O", "1a", 0.6441, 0.84, 0.7543], ["O", "1a", 0.6802, 0.5479, 0.2782], ["O", "1a", 0.6973, 0.5858, 0.5755], ["O", "1a", 0.7744, 0.2676, 0.0978], ["O", "1a", 0.7858, 0.7655, 0.0991], ["O", "1a", 0.9228, 0.287, 0.4628], ["O", "1a", 0.9734, 0.5407, 0.9157], ["O", "1a", 0.9861, 0.7785, 0.452]], "relaxed_in": "r²SCAN", "starting_structure": "a guess, made by putting other elements into another crystal's structure, and relaxing or resizing it with learned potentials"}, "values": {"host_band_gap_eV": 3.75, "stable_charges": [1, -1], "transition_levels": [{"charges": "+1/-1", "above_valence_band_eV": 0.76, "below_conduction_band_eV": 2.99}]}, "ground_state": {"method": "r²SCAN", "program": "our DFT code", "energy_above_hull_meV_per_atom": 0, "magnetic_order": "none"}, "notes_on_the_results": {"notes": ["Charges from +3 to −1 were calculated, in a supercell of 112 atoms whose images lie 10.8 Å apart. There, at one mean-value k-point, away from Γ, VASP relaxed 18 defect structures with PBEsol, and then, with r²SCAN, the best at each charge that the defect held. A relaxation stops, often at its first step in the second functional, once it is predicted to gain under 4 meV more in the first or 8 meV in the second, and that gain is counted. One that runs out of steps may have up to 50 meV left. The size correction (after Kumagai and Oba) uses a static permittivity of 50 to 73 by axis. Of three sites it is on the one that is lowest at a charge of −1, by 0.07 and 0.11 eV in PBEsol. Its other charges were started only there, and on another site its levels may differ.", "VASP then ran HSE06 on four of the defect's structures and on the perfect cell, with the atoms held. Those are the states that were stable in r²SCAN or might become so, and the hybrid hasn't tested any other charge. The valence-band top is the perfect cell's highest level, moved by r²SCAN's step from its k-point to the true top, and the gap of 3.7 eV is HSE06's by our DFT code. These values leave out spin–orbit coupling, which narrows the ground state's gap by 0.03 eV.", "As the Fermi level rises through the gap, the defect's charge goes from +1 to −1. (+1/−1) lies 0.76 eV above the valence-band top and 2.99 eV below the conduction-band bottom. It takes more than one electron at once (negative U), and there the charge 0 lies 0.27 eV higher.", "Counting from the valence-band top, the study from r²SCAN's energies, in the same gap, has (+1/−1) at 0.68 eV.", "At a charge of −1, it has 6 O at 1.85 to 2.06 Å, where Ti had 6 O at 1.81 to 2.13 Å. At a charge of +1, it has 6 O at 1.83 to 2.01 Å, where Ti had 6 O at 1.81 to 2.13 Å, and lies 0.4 Å off the site, and one O atom has moved 1.3 Å off its site, and two O have formed a bond of 1.51 Å.", "At a charge of +1, HSE06 leaves a force of 0.7 eV/Å, net of any in the perfect cell, on an atom, so that state might gain up to some tenths of an eV by relaxing.", "The remaining notes are on the crystal's structure and ground state.", "Without spin–orbit coupling, a wide gap in r²SCAN of an oxide of Bi is typically within about 10% of the measured edge of absorption."], "on_the_method": {"known_error": "Only two deep acceptors' levels were checked, which were 0.06 and 0.13 eV deeper than measured."}}, "run_times": {"this_property": ["Our DFT code, r²SCAN single point (28 atoms, 30 k-points): 14 s on 16 vCPUs (AMD EPYC).", "Our DFT code, HSE06 single point with band energies (28 atoms, 30 k-points, bands at 5 k-points): 8.2 min on 16 vCPUs (AMD EPYC).", "Our DFT code, r²SCAN single point with band energies (28 atoms, 60 k-points, bands at 4 k-points): 24 s on 16 vCPUs (AMD EPYC).", "Our DFT code, r²SCAN DFPT Γ-point phonons, permittivity and Born charges with their ground state (28 atoms, 40 k-points, further k-points of its own for the field's response): 3.9 min on 16 vCPUs (AMD EPYC).", "Our DFT code, r²SCAN DFPT Γ-point phonons with their ground state (28 atoms, 168 k-points): 23 min on 16 vCPUs (AMD EPYC).", "pydefect, finite-size charge corrections, 30 runs: 2 to 8 s each on 4 vCPUs, summing to 93 s.", "Its runs, timed or not, include those on the perfect crystal, and the semilocal search for the defect's structures."]}}